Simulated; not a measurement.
{"formula": "Cu4Ge3SiO12", "space_group": "Pmm2", "property": "orbital make-up of the electronic states", "method": {"name": "r²SCAN+U+rVV10 (U = 3 eV on Cu), with Löwdin's projections of the states", "program": "our DFT code", "known_error": "In our tests on eleven compounds of Cr to Ni, VASP's U, which acts on other orbitals than our DFT code's, gave the d states 1 to 9 points more of the valence edge, in one made the lowest empty state another band's, and moved the d states' centre up by up to 0.4 eV and the anion's p down by up to 0.6 in the five where those were compared, while another choice of orbitals often changes a share by 10 to 60% of itself."}, "notes": ["Our DFT code projects the states on free atoms' orbitals, made orthogonal by Löwdin's method, and our own script averages over energy, so counts and shares are approximate.", "A shell's centre is the mean energy of the middle 80% of its filled states, over all its element's atoms, and its marks are the means around their 10% and 90% points. Its count includes its share of the bonds, so a formally empty shell has one too.", "What a shell has below the lowest energy that is counted, as in the 2s bands of N, O and F, is left out, so its count can be short.", "Energies are from the valence-band top, and states are counted down to −12 eV, or −17 for Ge 4s. A shell may have gaps between its marks, so its centre is a mean and needn't be a level. Weight in a distant band can pull a mark far out, and the centre too.", "The U lowers the filled states of the shell that it acts on and raises the empty ones, so these figures depend on its size.", "The shares of the highest filled and the lowest empty state are means over any states that are degenerate with them. Those within 0.3 eV can differ, since a flatter band nearby can outweigh that state.", "The rest of the states lies in shells that aren't named, such as most elements' outer s, or in no orbital, as between the atoms. Most metals' empty p shells aren't projected on, so their neighbours' counts and shares take in part of that weight.", "The remaining notes are on the crystal's structure and ground state.", "In our tests on ten oxides and oxychlorides of divalent Cu, the gap in r²SCAN with a U missed measured ones by 0.4 eV on average, and was from 1.0 too narrow to 0.4 too wide.", "r²SCAN+U+rVV10 can choose the wrong magnetic order, or give one to a crystal that really has none."], "caution": "The crystal's structure or ground state is in some doubt; see the notes after the results.", "values": {"filled_shells": {"Cu 3d": {"electrons_per_atom": 9.2, "centre_eV": -3.14, "lower_mark_eV": -5.4, "upper_mark_eV": -1.1}, "Ge 4s": {"electrons_per_atom": 0.5, "centre_eV": -8.07, "lower_mark_eV": -9.0, "upper_mark_eV": -5.2}, "Ge 4p": {"electrons_per_atom": 1.0, "centre_eV": -5.01, "lower_mark_eV": -6.8, "upper_mark_eV": -2.4}, "Si 3p": {"electrons_per_atom": 0.9, "centre_eV": -5.19, "lower_mark_eV": -7.1, "upper_mark_eV": -2.3}, "O 2p": {"electrons_per_atom": 5.1, "centre_eV": -3.35, "lower_mark_eV": -6.7, "upper_mark_eV": -0.8}}, "shares_within_0.3_eV_of_the_valence_band_top_percent": {"O 2p": 71, "Cu 3d": 24, "Ge 4p": 1, "the rest": 4}, "shares_within_0.3_eV_of_the_conduction_band_bottom_percent": {"Cu 3d": 68, "O 2p": 22, "Ge 4p": 2, "Ge 4s": 1, "the rest": 6}, "shares_of_the_highest_filled_state_percent": {"O 2p": 76, "Cu 3d": 21, "Ge 4p": 1, "the rest": 2}, "shares_of_the_lowest_empty_state_percent": {"Cu 3d": 69, "O 2p": 20, "Ge 4p": 3, "Ge 4s": 1, "the rest": 7}}, "structure": {"cell": {"a": 2.917, "b": 16.552, "c": 4.78}, "sites": [["Cu", "2g", 0, 0.1253, 0], ["Cu", "2g", 0, 0.3766, 0.0042], ["Ge", "1c", 0.5, 0, 0.4374], ["Ge", "2h", 0.5, 0.2513, 0.5655], ["Si", "1d", 0.5, 0.5, 0.4165], ["O", "1a", 0, 0, 0.6494], ["O", "1b", 0, 0.5, 0.5904], ["O", "2g", 0, 0.2519, 0.3532], ["O", "2h", 0.5, 0.0856, 0.2254], ["O", "2h", 0.5, 0.1651, 0.7745], ["O", "2h", 0.5, 0.3362, 0.7798], ["O", "2h", 0.5, 0.4194, 0.2236]], "relaxed_in": "r²SCAN+U+rVV10 (U = 3 eV on Cu)", "starting_structure": "a calculated one from the Materials Project"}, "ground_state": {"method": "r²SCAN+U+rVV10", "program": "our DFT code", "energy_above_hull_meV_per_atom": 46, "magnetic_order": "antiferromagnetic"}, "notes_on_the_results": {"notes": ["The remaining notes are on the crystal's structure and ground state.", "The electrons with a U may settle in several states, and this is the lowest that a search found in this cell."]}, "run_times": {"this_property": ["Our DFT code, r²SCAN+U+rVV10 single point with density of states (40 atoms, 90 k-points, 480-point k-mesh for the density of states, spin-polarised): 4.6 min on 16 vCPUs (AMD EPYC)."]}}